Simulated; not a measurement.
{"series": "Responses to fields and strains: Fluorite oxides with 1 Ca on cation sites and 1 anion vacancy, in a cell of 32 formula units, as a (111) film at +1% strain", "what_changes": "the host", "about": "These values are gathered from the members' own records, and the series may have further members that aren't given here. A pair of members is compared in the methods that have both. The methods disagree on it if two put it in opposite orders, each by more than any stated margin, and it's otherwise too close to tell if one is within that margin. Signs are counted likewise. A percentage is null where the mean size is within the margin. Agreement between methods doesn't show that they're right.", "quantities": [{"quantity": "the polar phase's static permittivity normal to the film", "methods_and_checks": ["DFT, for one domain at 0 K, from structures that the learned potential PET-MAD proposed. Each functional has its own relaxations. Against measurements, the static permittivity of stress-free cells in r²SCAN+rVV10 had errors of −31 to +145% (8 values) in HfO2 and its alloys and −11 to +27% (6 values) in ZrO2 and its alloys."], "members": [{"member": "Hf0.5Zr0.5O2", "r²SCAN+rVV10": 23.7, "r²SCAN": 24.4, "PBEsol": 25.0, "LDA": 23.8}, {"member": "HfO2", "r²SCAN+rVV10": 21.3, "r²SCAN": 22.0, "PBEsol": 22.7, "LDA": 21.5}, {"member": "ZrO2", "r²SCAN+rVV10": 26.1, "r²SCAN": 26.9, "PBEsol": 27.4, "LDA": 25.9}], "agreement": {"margin": 0.3, "all methods": {"on_each_member's_sign": {"agree": 3, "disagree": 0}, "on_each_pair's_order": {"agree": 3, "disagree": 0}}, "r²SCAN against r²SCAN+rVV10": {"on_each_member's_sign": {"agree": 3, "disagree": 0}, "on_each_pair's_order": {"agree": 3, "disagree": 0}, "mean_difference": 0.733, "mean_absolute_difference_as_percent_of_the_mean_size": 3.1, "mean_absolute_difference_in_changes_between_members_as_percent_of_their_mean_size": 2.1}, "PBEsol against r²SCAN+rVV10": {"on_each_member's_sign": {"agree": 3, "disagree": 0}, "on_each_pair's_order": {"agree": 3, "disagree": 0}, "mean_difference": 1.33, "mean_absolute_difference_as_percent_of_the_mean_size": 5.6, "mean_absolute_difference_in_changes_between_members_as_percent_of_their_mean_size": 2.1}, "LDA against r²SCAN+rVV10": {"on_each_member's_sign": {"agree": 3, "disagree": 0}, "on_each_pair's_order": {"agree": 3, "disagree": 0}, "mean_difference": 0.0333, "mean_absolute_difference_as_percent_of_the_mean_size": 0.7, "mean_absolute_difference_in_changes_between_members_as_percent_of_their_mean_size": 8.3}}}, {"quantity": "the polar phase's e33, in C/m²", "methods_and_checks": ["DFT, for one domain at 0 K, from structures that the learned potential PET-MAD proposed. Each functional has its own relaxations. Signs are for an axis along the polarisation, as counted from the fluorite structure. This quantity wasn't checked against measurements in HfO2 or ZrO2."], "members": [{"member": "Hf0.5Zr0.5O2", "r²SCAN+rVV10": -1.26, "r²SCAN": -1.14, "PBEsol": -1.17, "LDA": -1.31}, {"member": "HfO2", "r²SCAN+rVV10": -1.22, "r²SCAN": -1.15, "PBEsol": -1.15, "LDA": -1.24}, {"member": "ZrO2", "r²SCAN+rVV10": -1.35, "r²SCAN": -1.19, "PBEsol": -1.24, "LDA": -1.42}], "agreement": {"margin": 0.015, "all methods": {"on_each_member's_sign": {"agree": 3, "disagree": 0}, "on_each_pair's_order": {"agree": 2, "disagree": 0, "too_close_to_tell": 1}}, "r²SCAN against r²SCAN+rVV10": {"on_each_member's_sign": {"agree": 3, "disagree": 0}, "on_each_pair's_order": {"agree": 2, "disagree": 0, "too_close_to_tell": 1}, "mean_difference": 0.117, "mean_absolute_difference_as_percent_of_the_mean_size": 9.1, "mean_absolute_difference_in_changes_between_members_as_percent_of_their_mean_size": 69.2}, "PBEsol against r²SCAN+rVV10": {"on_each_member's_sign": {"agree": 3, "disagree": 0}, "on_each_pair's_order": {"agree": 3, "disagree": 0}, "mean_difference": 0.09, "mean_absolute_difference_as_percent_of_the_mean_size": 7.0, "mean_absolute_difference_in_changes_between_members_as_percent_of_their_mean_size": 30.8}, "LDA against r²SCAN+rVV10": {"on_each_member's_sign": {"agree": 3, "disagree": 0}, "on_each_pair's_order": {"agree": 3, "disagree": 0}, "mean_difference": -0.0467, "mean_absolute_difference_as_percent_of_the_mean_size": 3.7, "mean_absolute_difference_in_changes_between_members_as_percent_of_their_mean_size": 38.5}}}, {"quantity": "the polar phase's d33 with its plane clamped, in pm/V", "methods_and_checks": ["DFT, for one domain at 0 K, from structures that the learned potential PET-MAD proposed. Each functional has its own relaxations. Signs are for an axis along the polarisation, as counted from the fluorite structure. This quantity wasn't checked against measurements in HfO2 or ZrO2."], "members": [{"member": "Hf0.5Zr0.5O2", "r²SCAN+rVV10": -1.31, "r²SCAN": -1.6, "PBEsol": -1.2, "LDA": -0.59}, {"member": "HfO2", "r²SCAN+rVV10": -1.33, "r²SCAN": -1.65, "PBEsol": -1.23, "LDA": -0.81}, {"member": "ZrO2", "r²SCAN+rVV10": -1.35, "r²SCAN": -1.62, "PBEsol": -1.17, "LDA": -0.51}], "agreement": {"margin": 0.05, "all methods": {"on_each_member's_sign": {"agree": 3, "disagree": 0}, "on_each_pair's_order": {"agree": 0, "disagree": 0, "too_close_to_tell": 3}}, "r²SCAN against r²SCAN+rVV10": {"on_each_member's_sign": {"agree": 3, "disagree": 0}, "on_each_pair's_order": {"agree": 0, "disagree": 0, "too_close_to_tell": 3}, "mean_difference": -0.293, "mean_absolute_difference_as_percent_of_the_mean_size": 22.1, "mean_absolute_difference_in_changes_between_members_as_percent_of_their_mean_size": null}, "PBEsol against r²SCAN+rVV10": {"on_each_member's_sign": {"agree": 3, "disagree": 0}, "on_each_pair's_order": {"agree": 0, "disagree": 0, "too_close_to_tell": 3}, "mean_difference": 0.13, "mean_absolute_difference_as_percent_of_the_mean_size": 9.8, "mean_absolute_difference_in_changes_between_members_as_percent_of_their_mean_size": null}, "LDA against r²SCAN+rVV10": {"on_each_member's_sign": {"agree": 3, "disagree": 0}, "on_each_pair's_order": {"agree": 0, "disagree": 0, "too_close_to_tell": 3}, "mean_difference": 0.693, "mean_absolute_difference_as_percent_of_the_mean_size": 52.1, "mean_absolute_difference_in_changes_between_members_as_percent_of_their_mean_size": null}}}, {"quantity": "the tetragonal phase's static permittivity normal to the film, with its fourfold axis at about 55° to the film's normal", "methods_and_checks": ["DFT, for one domain at 0 K, from structures that the learned potential PET-MAD proposed. Each functional has its own relaxations. Against measurements, the static permittivity of stress-free cells in r²SCAN+rVV10 had errors of −31 to +145% (8 values) in HfO2 and its alloys and −11 to +27% (6 values) in ZrO2 and its alloys."], "members": [{"member": "Hf0.5Zr0.5O2", "note": "In r²SCAN and PBEsol the tetragonal cell has distorted with the cell's own period, and only 70 to 77% of the Hf and Zr that could have eight bonds keep them. That can halve its permittivity. The other methods are in a less distorted form.", "r²SCAN+rVV10": 36.2, "r²SCAN": 41.6, "PBEsol": 38.4, "LDA": 35.4}, {"member": "HfO2", "note": "In every method the tetragonal cell has distorted with the cell's own period, and only 18 to 22% of the Hf and Zr that could have eight bonds keep them. That can halve its permittivity.", "r²SCAN+rVV10": 25.6, "r²SCAN": 26.3, "PBEsol": 26.7, "LDA": 25.4}, {"member": "ZrO2", "r²SCAN+rVV10": 36.3, "r²SCAN": 38.7, "PBEsol": 38.2, "LDA": 33.2}], "agreement": {"margin": 0.4, "all methods": {"on_each_member's_sign": {"agree": 3, "disagree": 0}, "on_each_pair's_order": {"agree": 2, "disagree": 0, "too_close_to_tell": 1}}, "r²SCAN against r²SCAN+rVV10": {"on_each_member's_sign": {"agree": 3, "disagree": 0}, "on_each_pair's_order": {"agree": 2, "disagree": 0, "too_close_to_tell": 1}, "mean_difference": 2.83, "mean_absolute_difference_as_percent_of_the_mean_size": 8.7, "mean_absolute_difference_in_changes_between_members_as_percent_of_their_mean_size": 43.9}, "PBEsol against r²SCAN+rVV10": {"on_each_member's_sign": {"agree": 3, "disagree": 0}, "on_each_pair's_order": {"agree": 2, "disagree": 0, "too_close_to_tell": 1}, "mean_difference": 1.73, "mean_absolute_difference_as_percent_of_the_mean_size": 5.3, "mean_absolute_difference_in_changes_between_members_as_percent_of_their_mean_size": 10.3}, "LDA against r²SCAN+rVV10": {"on_each_member's_sign": {"agree": 3, "disagree": 0}, "on_each_pair's_order": {"agree": 2, "disagree": 0, "too_close_to_tell": 1}, "mean_difference": -1.37, "mean_absolute_difference_as_percent_of_the_mean_size": 4.2, "mean_absolute_difference_in_changes_between_members_as_percent_of_their_mean_size": 27.1}}}, {"quantity": "the monoclinic phase's static permittivity normal to the film, with its long axis (when stress-free) at about 55° to the film's normal, its twofold axis at about 55° to the film's normal and the normal within its obtuse angle", "methods_and_checks": ["DFT, for one domain at 0 K, from structures that the learned potential PET-MAD proposed. Each functional has its own relaxations. Against measurements, the static permittivity of stress-free cells in r²SCAN+rVV10 had errors of −31 to +145% (8 values) in HfO2 and its alloys and −11 to +27% (6 values) in ZrO2 and its alloys."], "members": [{"member": "Hf0.5Zr0.5O2", "r²SCAN+rVV10": 21.1, "r²SCAN": 21.4, "PBEsol": 21.8, "LDA": 20.5}, {"member": "HfO2", "r²SCAN+rVV10": 19.8, "r²SCAN": 20.1, "PBEsol": 20.6, "LDA": 19.5}, {"member": "ZrO2", "r²SCAN+rVV10": 22.6, "r²SCAN": 23.0, "PBEsol": 23.2, "LDA": 21.7}], "agreement": {"margin": 0.2, "all methods": {"on_each_member's_sign": {"agree": 3, "disagree": 0}, "on_each_pair's_order": {"agree": 3, "disagree": 0}}, "r²SCAN against r²SCAN+rVV10": {"on_each_member's_sign": {"agree": 3, "disagree": 0}, "on_each_pair's_order": {"agree": 3, "disagree": 0}, "mean_difference": 0.333, "mean_absolute_difference_as_percent_of_the_mean_size": 1.6, "mean_absolute_difference_in_changes_between_members_as_percent_of_their_mean_size": 3.6}, "PBEsol against r²SCAN+rVV10": {"on_each_member's_sign": {"agree": 3, "disagree": 0}, "on_each_pair's_order": {"agree": 3, "disagree": 0}, "mean_difference": 0.7, "mean_absolute_difference_as_percent_of_the_mean_size": 3.3, "mean_absolute_difference_in_changes_between_members_as_percent_of_their_mean_size": 7.1}, "LDA against r²SCAN+rVV10": {"on_each_member's_sign": {"agree": 3, "disagree": 0}, "on_each_pair's_order": {"agree": 3, "disagree": 0}, "mean_difference": -0.6, "mean_absolute_difference_as_percent_of_the_mean_size": 2.8, "mean_absolute_difference_in_changes_between_members_as_percent_of_their_mean_size": 21.4}}}]}